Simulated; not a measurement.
{"formula": "BaAl2Se2S2", "space_group": "Cccm", "property": "effective masses", "method": {"name": "r²SCAN+rVV10 without spin–orbit coupling or phonons, as the bare bands' conductivity masses, averaged over each edge's carriers at 300 K", "program": "The DFT code and BoltzTraP2 26.3.1", "known_error": "In our tests against HSE06 with spin–orbit coupling, r²SCAN's mean masses were 8% off for the electrons of 12 semiconductors and 13% off for the holes of nine, which were mostly too light."}, "notes": ["A carrier's mass is the harmonic mean over directions.", "The distance to the next band is the least at one k-point, among the states within 0.1 eV of the edge.", "The remaining notes are on the crystal's structure and ground state.", "The gap in r²SCAN+rVV10 is typically 20 to 30% too narrow, by our tests."], "values": {"electron_mass_mₑ": 0.64, "electron_masses_by_direction_mₑ": {"along a": 0.48, "along b": 0.53, "along c": 1.4}, "electron_density_of_states_mass_mₑ": 0.77, "effective_density_of_conduction_states_at_300_K_per_cm3": 1.7e+19, "conduction_bottom_at": "Γ", "distance_to_the_next_conduction_band_eV": 0.26, "hole_mass_mₑ": 0.93, "hole_masses_by_direction_mₑ": {"along c": 0.41, "along a": 1.5, "along b": 8.8}, "hole_density_of_states_mass_mₑ": 2.0, "effective_density_of_valence_states_at_300_K_per_cm3": 7e+19, "valence_top_at": "Γ", "distance_to_the_next_valence_band_eV": 0.19}, "structure": {"cell": {"a": 6.068, "b": 11.181, "c": 11.15}, "sites": [["Ba", "4a", 0, 0, 0.25], ["Al", "8l", 0.0075, 0.2589, 0], ["Se", "8k", 0.25, 0.25, 0.3374], ["S", "8l", 0.235, 0.0963, 0]], "relaxed_in": "r²SCAN+rVV10", "starting_structure": "a calculated one, made by putting other elements into a structure from the Materials Project or the Crystallography Open Database and relaxing it with the learned potential PET-OMat"}, "ground_state": {"method": "r²SCAN+rVV10", "program": "dft", "energy_above_hull_meV_per_atom": 7, "magnetic_order": "none"}, "run_times": {"this_property": ["r²SCAN+rVV10 single point with band energies, 6 runs (14 atoms, 24 k-points): from 7 s (bands at 34 k-points) to 26 s (bands at 320 k-points) on 16 vCPUs (AMD EPYC), summing to 1.9 min.", "r²SCAN+rVV10 single point with band energies (14 atoms, 24 k-points, bands at 1 k-point): 13 s on 4 vCPUs (AMD EPYC).", "BoltzTraP2, band interpolation and Boltzmann transport (14 atoms, 7 bands, 557 irreducible k-points): 15 s on 4 vCPUs (AMD EPYC).", "Together these used 32 vCPU-minutes."]}}